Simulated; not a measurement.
{"formula": "Ba8P3N", "space_group": "C222", "property": "electric field gradients and quadrupole couplings", "method": {"name": "r²SCAN+rVV10", "program": "dft", "known_error": "In our tests on 74 crystals, none a known magnet or with a U, 83 quadrupole couplings lay typically 10% from the measured ones, but small ones can be far off, and in four salts with nearly degenerate d orbitals Fe's Mössbauer splittings were mostly 1.6 to 3 times too large."}, "notes": ["The gradients are for atoms at rest. Vzz is the tensor's principal value of largest size. A coupling is the size of eQVzz/h, for the isotope's tabulated quadrupole moment Q (Stone, IAEA, INDC(NDS)-0833, 2021). A site's number counts its element's sites in the structure's order.", "The remaining notes are on the crystal's structure and ground state.", "r²SCAN+rVV10 can give a metal moments that are too large, or that the real one lacks, and can choose the wrong order."], "caution": "Some of these results are doubtful; see the notes after them.", "structure": {"cell": {"a": 9.107, "b": 12.782, "c": 8.94}, "sites": [["Ba", "4g", 0, 0.2501, 0], ["Ba", "4h", 0, 0.2164, 0.5], ["Ba", "8l", 0.2208, 0.0069, 0.7269], ["P", "2a", 0, 0, 0], ["P", "4k", 0.25, 0.25, 0.7439], ["N", "2d", 0, 0, 0.5]], "relaxed_in": "r²SCAN+rVV10", "starting_structure": "a calculated one from the Alexandria database"}, "values": {"sites": {"Ba1": {"Vzz_1e21_V_per_m2": -20.3, "asymmetry": 0.97, "isotope": "137Ba", "quadrupole_coupling_size_MHz": 116, "highest_NQR_line_MHz": 66.4}, "Ba2": {"Vzz_1e21_V_per_m2": 22.2, "asymmetry": 0.77, "isotope": "137Ba", "quadrupole_coupling_size_MHz": 126, "highest_NQR_line_MHz": 69.2}, "Ba3": {"Vzz_1e21_V_per_m2": null}, "P1": {"Vzz_1e21_V_per_m2": null}, "P2": {"Vzz_1e21_V_per_m2": null}, "N": {"Vzz_1e21_V_per_m2": -0.86, "asymmetry": 0.23, "Vzz_axis": "along b (towards a neighbouring Ba)", "isotope": "14N", "quadrupole_coupling_size_MHz": 0.426, "highest_NQR_line_MHz": 0.344}}}, "ground_state": {"method": "r²SCAN+rVV10", "program": "dft", "energy_above_hull_meV_per_atom": 65, "magnetic_order": "ferromagnetic"}, "notes_on_the_results": {"notes": ["In 10²¹ V/m², Vzz comes out as +3.96 (asymmetry 0.65) at Ba3, −0.65 (asymmetry 0.50) at P1 and −1.3 (asymmetry 0.28) at P2. That isn't given as a value, since it changes much with the k-points.", "At N, a coarser mesh of k-points changes the gradient by 14%.", "By Löwdin's projections, N's p orbital along the axis of Vzz holds 1.41 electrons, and the two across it 1.38 each on average. These counts move charge from anions to cations, so they compare only between sites with like neighbours, and to about 0.03 electron. In our tests an imbalance of under 0.2 electron followed the gradient poorly.", "At Ba1 and Ba2, a coarser mesh of k-points may change the gradient by up to a quarter, or by 0.04 × 10²¹ V/m² where it is small.", "The gradients are those of the magnetic state, whose order, uneven filling of the orbitals or slight distortion can give a site a gradient or an asymmetry that the structure's symmetry forbids. Where it makes a site's atoms differ, the largest is given. Vzz runs from +3.84 to +3.96 at Ba3. An NQR line leaves out the hyperfine field of that order, which would split it.", "Where the asymmetry is near 1, Vzz's sign and axis say little.", "The remaining notes are on the crystal's structure and ground state.", "A distortion to a lower symmetry strains the crystal by up to 0.7% and shifts atoms by up to 0.02 Å, which is averaged out in the structure that is given.", "The ground state's bands, in r²SCAN+rVV10, touch or overlap only slightly, and that functional can close a real gap."]}, "run_times": {"this_property": ["r²SCAN+rVV10 single point with electric field gradients, 2 runs (12 atoms, spin-polarised): 5.3 min (192 k-points) and 26 min (384 k-points) on 16 vCPUs (AMD EPYC).", "r²SCAN+rVV10 single point (12 atoms, 192 k-points, spin-polarised): 6.8 min on 16 vCPUs (AMD EPYC).", "Together these used 10 vCPU-hours."]}}